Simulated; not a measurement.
{"formula": "Ba2Sr2Au3", "space_group": "I2_13", "property": "Bader charges", "method": {"name": "r²SCAN, with Bader's analysis of the density", "program": "our DFT code", "known_error": "In our tests on over 100 crystals, our DFT code's and VASP's mean charges of an element differed by 0.01 e in the median, and by about 0.3 e at most, in perchlorates, where our DFT code's match a calculation with all the electrons."}, "notes": ["A Bader charge is not an oxidation state: in a salt it's usually smaller, and in an alloy it also counts how the atoms share the space.", "Our own script averages the atoms' charges, and gives any maximum of the density on a bond between two like atoms of a non-metal or metalloid to those atoms.", "Electrons between the atoms, as in an electride, count as an atom's unless the density has a maximum there.", "The values leave out spin–orbit coupling."], "values": {"mean_charges_e": {"Ba": 1.15, "Sr": 1.32, "Au": -1.64}, "mean_basin_volumes_Å3": {"Ba": 29.9, "Sr": 22.6, "Au": 44.9}}, "structure": {"cell": {"a": 9.861}, "sites": [["Ba", "8a", 0.3136, 0.3136, 0.3136], ["Sr", "8a", 0.064, 0.064, 0.064], ["Au", "12b", 0.365, 0, 0.25]], "relaxed_in": "r²SCAN", "starting_structure": "a calculated one from the Alexandria database"}, "ground_state": {"method": "r²SCAN", "program": "our DFT code", "energy_above_hull_meV_per_atom": 24, "magnetic_order": "none"}, "run_times": {"this_property": ["Our DFT code, r²SCAN single point with Bader charges (14 atoms, 6×6×6 k-mesh): 74 s on 4 vCPUs (AMD EPYC)."]}}